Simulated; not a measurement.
{"formula": "Bi2Se3", "space_group": "R-3m", "property": "point defect", "of": {"defect": "Zr on Bi's site"}, "method": {"name": "DD-RSH-CAM supercell at one k-point, with the atoms relaxed from where r²SCAN+rVV10 left them after a search in PBEsol, and corrected for its size, with r²SCAN+rVV10's changes of energy in a larger supercell of 95 atoms", "program": "VASP 6.6.1, with our DFT code for the band gap and the permittivities, and pydefect 0.10.1 for the correction", "known_error": "Seventeen donors' levels were 0.19 eV from measured ones on average, but the six deeper than 0.1 eV were 0.4 off and the worst 1.7; those tests had no larger supercell and no relaxation in the hybrid."}, "notes": ["Charges from +1 to −1 were calculated, in a supercell of 50 atoms whose images lie 11.0 Å apart. There, at one mean-value k-point, away from Γ, VASP relaxed ten defect structures with PBEsol, and then, with r²SCAN+rVV10, the best at each charge that the defect held. A relaxation stops, often at its first step in the second functional, once it is predicted to gain under 4 meV more in the first or 8 meV in the second, and that gain is counted. One that runs out of steps may have up to 50 meV left. The size correction (after Kumagai and Oba) uses a static permittivity of 14 to 81 by axis.", "Where Zr has a partly filled d or f shell, its levels are less sure, since its starting structures and spins are r²SCAN's, and a hybrid too can misplace such a shell.", "A DX centre isn't ruled out, since the search has missed that deep state of charge −1 in other such donors. Places off the site weren't searched at a charge of +1, and so small an ion may lie lower at one. Only the nearest neighbours are listed, so longer bonds may be left out.", "A shallow level's depth isn't the hybrid's own, since the model takes its mass and permittivity from the study in r²SCAN.", "The remaining notes are on the crystal's structure and ground state.", "Without spin–orbit coupling, the gap in r²SCAN+rVV10 of a compound of Pb, Bi or Po can be far wider than the real one, as it is in PbTe and Bi₂Te₃.", "With spin–orbit coupling a gap in r²SCAN+rVV10 is usually too narrow, so it needn't be nearer the real one than the gap without."], "caution": "Some of these results are doubtful; see the notes after them.", "structure": {"cell": {"a": 4.144, "c": 29.345}, "sites": [["Bi", "6c", 0, 0, 0.3992], ["Se", "3a", 0, 0, 0], ["Se", "6c", 0, 0, 0.2145]], "relaxed_in": "r²SCAN+rVV10", "starting_structure": "a measured one from the Crystallography Open Database"}, "values": {"host_band_gap_eV": 0.69, "stable_charges": [1, 0], "further_charges_may_be_stable": true, "transition_levels": [{"charges": "+1/0", "above_valence_band_eV": 0.69, "below_conduction_band_eV": 0.0, "kind": "shallow donor"}]}, "ground_state": {"method": "r²SCAN+rVV10", "program": "our DFT code", "energy_above_hull_meV_per_atom": 0, "magnetic_order": "none"}, "notes_on_the_results": {"notes": ["VASP then relaxed the perfect cell and two of the defect's structures in DD-RSH-CAM, on the same lattice but without dispersion forces. The perfect cell's atoms moved by up to 0.04 Å, which gained 0.07 eV, and the defect's structures were given the same moves beforehand. The valence-band top is the perfect cell's highest level, moved by r²SCAN's step from its k-point to the true top. The gap of 0.69 eV is DD-RSH-CAM's by our DFT code on r²SCAN's structure, less the 0.04 eV by which relaxing narrowed it at the cell's k-point. Spin–orbit coupling is left out, and may narrow that gap by up to about 1 eV. DD-RSH-CAM's share of exact exchange falls from 100% at short range to 6% at long range, which is the inverse of the crystal's electronic permittivity, and is half way between at 0.4 Å.", "With r²SCAN+rVV10, VASP also relaxed the states that are stable or nearly so in a larger supercell, of 95 atoms whose images lie 14.3 Å apart, and corrected them likewise. That changed their energies by −0.01 eV at +1. DD-RSH-CAM wasn't run in that cell, and its energies at those charges are given the same changes.", "As the Fermi level rises through the gap, the defect's charge goes from +1 to 0. (+1/0) is shallow: no deeper state of its electron was found, and a hydrogen-like model with a calculated band mass of 0.17 free-electron masses binds it by under 0.01 eV. No negative state was found to be stable in the gap.", "Counting from the valence-band top, the study from r²SCAN+rVV10's energies, in HSE06's gap of 0.8 eV, has (+1/0) shallow, under 0.01 eV from the conduction-band bottom by a hydrogen-like model.", "At a charge of +1, it has 6 Se at 2.66 to 2.75 Å, where Bi had 6 Se at 2.84 to 3.07 Å.", "In DD-RSH-CAM some of the charge is in a band at a charge of 0, so that state is left out.", "The defect's own relaxation in DD-RSH-CAM gained 0.01 eV at +1.", "These further numbers aren't settled. A state at a charge of 0 isn't counted, since some of the charge is in a band. If it is counted, then by DD-RSH-CAM's own states, at +1 and 0, (+1/0) lies 0.52 eV inside the conduction band. The energy of so spread an electron depends on the cell. At its one k-point, the perfect crystal's lowest empty level lies 0.65 eV above the conduction-band bottom, and the electron gains up to 0.11 eV by exchange with itself."]}, "run_times": {"this_property": ["Our DFT code, r²SCAN DFPT permittivity and Born charges with their ground state (5 atoms, 338 k-points, further k-points of its own for the field's response): 28 s on 16 vCPUs (AMD EPYC).", "Our DFT code, RPA@r²SCAN dielectric matrix at one q-point with its ground state (5 atoms, 4 k-points, 1,306 empty bands, 150 eV screening cutoff): 9 s on 16 vCPUs (AMD EPYC).", "Our DFT code, DD-RSH-CAM single point (5 atoms, 121 k-points): 31 s on 16 vCPUs (AMD EPYC).", "Our DFT code, DD-RSH-CAM's screened stand-in single point with band energies (5 atoms, 121 k-points, bands at 4 k-points): 77 s on 16 vCPUs (AMD EPYC).", "Our DFT code, r²SCAN single point, 2 runs (5 atoms): 5 s (100 k-points) and 8 s (338 k-points) on 4 vCPUs (AMD EPYC).", "Our DFT code, r²SCAN single point with band energies, 3 runs (5 atoms): from 4 s (121 k-points, bands at 4 k-points) to 13 s (200 k-points, bands at 104 k-points) on 4 vCPUs (AMD EPYC), summing to 25 s.", "Our DFT code, HSE06 single point with band energies (5 atoms, 121 k-points, bands at 4 k-points): 66 s on 16 vCPUs (AMD EPYC).", "Our DFT code, r²SCAN DFPT Γ-point phonons, permittivity and Born charges with their ground state (5 atoms, 338 k-points, further k-points of its own for the field's response): 59 s on 16 vCPUs (AMD EPYC).", "pydefect, finite-size charge corrections, 11 runs: 2 to 3 s each on 4 vCPUs, summing to 31 s.", "Its runs, timed or not, include those on the perfect crystal, and the semilocal search for the defect's structures."]}}